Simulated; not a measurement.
{"formula": "Lu2Mo3Si4", "space_group": "Pnma", "property": "plasma frequency and Fermi velocity", "method": {"name": "r²SCAN", "program": "The DFT code and BoltzTraP2 26.3.1", "known_error": "In our tests on 28 metals, its plasma frequencies missed the measured ones by 13% in the median and were mostly too high, most of all in the magnets Fe and FeSn, at 1.7 and 2.6 times the measured."}, "notes": ["BoltzTraP2 interpolated the bands from 1160 irreducible k-points. The sums over the Fermi surface are at 300 K, without spin–orbit coupling. The plasma frequency is Drude's, unscreened. All electrons are taken to have one mean free path λ, which isn't calculated. Correlations that make electrons heavier are left out."], "caution": "Some of these results are doubtful; see the notes after them.", "values": {"plasma_frequency_eV": 0.85, "rms_fermi_velocity_1e5_m_per_s": 1.43, "resistivity_times_mean_free_path_1e-16_ohm_m2": 107, "lowest_plasma_frequency_eV": 0.74, "highest_plasma_frequency_eV": 0.93, "resistivity_times_mean_free_path_along_best_axis_1e-16_ohm_m2": 85.3, "resistivity_times_mean_free_path_along_worst_axis_1e-16_ohm_m2": 134}, "structure": {"cell": {"a": 6.64, "b": 12.771, "c": 6.863}, "sites": [["Lu", "8d", 0.0023, 0.0938, 0.1686], ["Mo", "4c", 0.1656, 0.25, 0.4963], ["Mo", "8d", 0.1699, 0.6239, 0.3328], ["Si", "4c", 0.0345, 0.25, 0.8688], ["Si", "4c", 0.3006, 0.25, 0.132], ["Si", "8d", 0.1609, 0.046, 0.5397]], "relaxed_in": "r²SCAN", "starting_structure": "a calculated one from the Materials Project"}, "ground_state": {"method": "r²SCAN", "program": "dft", "energy_above_hull_meV_per_atom": 0, "magnetic_order": "none"}, "notes_on_the_results": {"notes": ["The plasma frequency is 0.93 eV along b, 0.85 along a and 0.74 along c, with a root mean square of 0.85. On their own k-mesh, these sums have 0.22 states per eV and atom at the Fermi level.", "The resistivity times λ is 85.3 × 10⁻¹⁶ Ω m² along b, 114 along a and 134 along c, with a harmonic mean of 107.", "In this method it has few carriers, whose number rests on a slight overlap of the bands, so these figures are only rough.", "The remaining notes are on the crystal's structure and ground state.", "Learned potentials relaxed some other structures of this formula and put them higher, and DFT didn't calculate them, so one may still be lower."]}, "run_times": {"this_property": ["r²SCAN single point with band energies, 13 runs (36 atoms, 72 k-points): from 36 s (bands at 36 k-points) to 4.3 min (bands at 320 k-points) on 16 vCPUs, summing to 26 min.", "BoltzTraP2, band interpolation and Boltzmann transport, 5 runs (36 atoms, 11 bands): from 2 s (36 irreducible k-points) to 8 s (1,160 irreducible k-points) on 4 vCPUs (AMD EPYC), summing to 17 s.", "Together these used 6.9 vCPU-hours."]}}